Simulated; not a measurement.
{"formula": "BaAg2SbCl8", "space_group": "P-1", "property": "electric field gradients and quadrupole couplings", "method": {"name": "r²SCAN+rVV10", "program": "our DFT code", "known_error": "In our tests on 74 crystals, 83 quadrupole couplings of various elements lay typically 10% from the measured ones, and within 25% four times in five, though small ones can be far off."}, "notes": ["The gradients are for atoms at rest. Vzz is the tensor's principal value of largest size. A coupling is the size of eQVzz/h, for the isotope's tabulated quadrupole moment Q (Stone, IAEA, INDC(NDS)-0833, 2021). A site's number counts its element's sites in the structure's order.", "Spin–orbit coupling is left out, which can move the gradients at and beside Sb. In our tests it moved some heavy elements' by next to nothing, and Bi's in Bi₂Se₃ by over half."], "caution": "Some of these results are doubtful; see the notes after them.", "values": {"sites": {"Ag": {"Vzz_1e21_V_per_m2": -5.67, "asymmetry": 0.78}, "Ba": {"Vzz_1e21_V_per_m2": -11.3, "asymmetry": 0.77, "isotope": "137Ba", "quadrupole_coupling_size_MHz": 64.7, "highest_NQR_line_MHz": 35.4}, "Sb": {"Vzz_1e21_V_per_m2": 4.01, "asymmetry": 0.48, "isotope": "121Sb", "quadrupole_coupling_size_MHz": 52.7, "highest_NQR_line_MHz": 15.2}, "Cl1": {"Vzz_1e21_V_per_m2": 14.8, "asymmetry": 0.36, "Vzz_axis": "towards a neighbouring Sb", "isotope": "35Cl", "quadrupole_coupling_size_MHz": 29.2, "highest_NQR_line_MHz": 14.9}, "Cl2": {"Vzz_1e21_V_per_m2": 18.7, "asymmetry": 0.3, "Vzz_axis": "towards a neighbouring Sb", "isotope": "35Cl", "quadrupole_coupling_size_MHz": 36.9, "highest_NQR_line_MHz": 18.8}, "Cl3": {"Vzz_1e21_V_per_m2": 18.1, "asymmetry": 0.51, "Vzz_axis": "at 42° to its shortest bond (to Ag)", "isotope": "35Cl", "quadrupole_coupling_size_MHz": 35.7, "highest_NQR_line_MHz": 18.6}, "Cl4": {"Vzz_1e21_V_per_m2": 7.72, "asymmetry": 0.51, "Vzz_axis": "at 14° to its shortest bond (to Ag)", "isotope": "35Cl", "quadrupole_coupling_size_MHz": 15.2, "highest_NQR_line_MHz": 7.95}}}, "structure": {"cell": {"a": 6.156, "b": 6.378, "c": 8.63, "alpha": 80.95, "beta": 86.3, "gamma": 88.63}, "sites": [["Ag", "2i", 0.4772, 0.4777, 0.2418], ["Ba", "1a", 0, 0, 0], ["Sb", "1b", 0, 0, 0.5], ["Cl", "2i", 0.1429, 0.7359, 0.7328], ["Cl", "2i", 0.1896, 0.7734, 0.3093], ["Cl", "2i", 0.3292, 0.242, 0.4895], ["Cl", "2i", 0.398, 0.2611, 0.9949]], "relaxed_in": "r²SCAN+rVV10", "starting_structure": "a calculated one from the Alexandria database"}, "ground_state": {"method": "r²SCAN+rVV10", "program": "our DFT code", "energy_above_hull_meV_per_atom": 100, "magnetic_order": "none"}, "repeats": [{"of": "a calculation of field gradients", "report": ["Electric field gradients at Cl, by VASP in r²SCAN+rVV10, for the crystal at rest. Vzz is the tensor's principal value of largest size, in 10²¹ V/m², and η its asymmetry. C_Q is the size of eQVzz/h, for ³⁵Cl, which has spin 3/2 and Q = −81.7 mb. Every atom is held where it was in our DFT code's calculation of the field gradients.", "Cl1: Vzz = +14.4 towards a neighbouring Sb and η = 0.35, so ³⁵Cl has C_Q = 28.4 MHz and its NQR line at 14.5 MHz.", "Cl2: Vzz = +18.2 towards a neighbouring Sb and η = 0.30, so ³⁵Cl has C_Q = 35.9 MHz and its NQR line at 18.2 MHz.", "Cl3: Vzz = +17.6 at 42° to its shortest bond (to Ag) and η = 0.51, so ³⁵Cl has C_Q = 34.7 MHz and its NQR line at 18.1 MHz.", "Cl4: Vzz = +7.52 at 15° to its shortest bond (to Ag) and η = 0.50, so ³⁵Cl has C_Q = 14.9 MHz and its NQR line at 7.73 MHz.", "Of these sites Cl2 counts, since its gradient is the largest.", "Vzz at other sites: Ag −5.68, Ba −11.1, Sb +3.87.", "Spin–orbit coupling is left out, which can move the gradients at and beside Sb.", "In our tests in r²SCAN, gradients of over 10²¹ V/m² differed between the two codes by 2.5% in the median, and by 14% or more at one site in ten.", "The number of sites follows from the structure, which the repeat holds, so it isn't checked."]}], "notes_on_the_results": {"notes": ["By Löwdin's projections, Cl1's p orbital along the axis of Vzz holds 1.64 electrons, and the two across it 1.90 each on average; Cl2's p orbital along the axis of Vzz holds 1.61 electrons, and the two across it 1.91 each on average; Cl3's p orbital along the axis of Vzz holds 1.61 electrons, and the two across it 1.92 each on average. These counts move charge from anions to cations, so they compare only between sites with like neighbours, and to about 0.03 electron. In our tests such counts followed large changes of a gradient, but not always those of about 10%.", "At Ag, Ba and Sb, a coarser mesh of k-points may change the gradient by up to a quarter, or by 0.04 × 10²¹ V/m² where it is small.", "The remaining notes are on the crystal's structure and ground state.", "The ground state's Fermi level lies about 0.4 eV below a gap of about 2.6 eV, with 1 hole between them for every 12 atoms.", "In our runs, under 1% of the halogen-rich crystals that began from a measured structure were metals without moments. So the real crystal may distort, split its valences or take moments, and have a gap, though HSE06 seldom opened one in such a metal's own structure."]}, "run_times": {"this_property": ["Our DFT code, r²SCAN+rVV10 single point with electric field gradients, 2 runs (12 atoms): 11 s (280 k-points) and 87 s (630 k-points) on 16 vCPUs.", "Our DFT code, r²SCAN+rVV10 single point (12 atoms, 280 k-points): 30 s on 16 vCPUs (Intel Xeon).", "Together these used 34 vCPU-minutes."]}}